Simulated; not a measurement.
{"formula": "Y2Mo3O12", "space_group": "Pba2", "property": "point defect", "of": {"defect": "interstitial H"}, "method": {"name": "r²SCAN supercell at one k-point, searched from several starting structures in PBEsol, corrected for its size, and set against HSE06's band edges", "program": "VASP 6.6.1, with our DFT code for the band edges and the permittivity, and pydefect 0.10.1 for the correction"}, "notes": ["Charges from +1 to −1 were calculated, in a supercell of 68 atoms whose images lie 10.3 Å apart. There, at one mean-value k-point, away from Γ, VASP relaxed eleven defect structures with PBEsol, and then, with r²SCAN, the best at each charge that the defect held. A relaxation stops, often at its first step in the second functional, once it is predicted to gain under 4 meV more in the first or 8 meV in the second, and that gain is counted. One that runs out of steps may have up to 50 meV left. The size correction (after Kumagai and Oba) uses a static permittivity of 8.2 to 8.4 by axis.", "The remaining notes are on the crystal's structure and ground state.", "A real form can lie above another if it is made at high pressure or temperature. DFT can also misrank two forms, as r²SCAN puts rutile above anatase, and hcp Co above bcc.", "In a wide-gap oxide of Ti, V, Nb, Ta, Mo or W, the gap in r²SCAN is typically 0 to 15% below the measured edge of absorption, by our tests."], "caution": "Some of these results are doubtful; see the notes after them.", "values": {"host_band_gap_eV": 5.03, "stable_charges": [1, 0, -1], "transition_levels": [{"charges": "+1/0", "above_valence_band_eV": 4.15, "below_conduction_band_eV": 0.89}, {"charges": "0/-1", "above_valence_band_eV": 4.43, "below_conduction_band_eV": 0.6}], "formation_energy_with_fermi_level_at_valence_band_top_eV": {"+1": -2.4, "0": 1.74, "-1": 6.17}, "formation_energy_with_fermi_level_in_mid_gap_eV": 0.11, "growth_for_these_energies": {"favours_the_defect": "most", "chemical_potentials_from_elements_at_0_K_eV": {"H": -0.71}, "in_equilibrium_with": ["H₂ gas at 1000 K and 1 bar"]}, "unpaired_electrons": {"+1": 0, "0": 1, "-1": 0}, "capture_of_a_carrier": {"charge_before": 0, "captures": "hole", "zero_phonon_line_eV": 4.15, "relaxation_energy_eV": 1.19, "mean_phonon_energy_meV": 77, "huang_rhys_factor": 15.5, "classical_barrier_to_nonradiative_capture_eV": 1.83, "emission_peak_if_radiative_eV": 2.95, "emission_width_at_300_K_eV": 0.75}}, "structure": {"cell": {"a": 10.319, "b": 10.353, "c": 10.601}, "sites": [["Y", "4c", 0.0067, 0.1876, 0], ["Y", "4c", 0.1878, 0.5038, 0.4744], ["Mo", "4c", 0.0026, 0.7937, 0.38], ["Mo", "4c", 0.205, 0.5119, 0.0936], ["Mo", "4c", 0.2422, 0.7563, 0.7368], ["O", "4c", 0.0065, 0.3726, 0.4284], ["O", "4c", 0.0224, 0.1951, 0.2166], ["O", "4c", 0.1188, 0.1168, 0.4566], ["O", "4c", 0.1141, 0.3854, 0.0278], ["O", "4c", 0.122, 0.8291, 0.8306], ["O", "4c", 0.1279, 0.9945, 0.0476], ["O", "4c", 0.1446, 0.1807, 0.837], ["O", "4c", 0.1546, 0.665, 0.0419], ["O", "4c", 0.1589, 0.8475, 0.4185], ["O", "4c", 0.1695, 0.6421, 0.6363], ["O", "4c", 0.1823, 0.3746, 0.6427], ["O", "4c", 0.1921, 0.5105, 0.2583]], "relaxed_in": "r²SCAN", "starting_structure": "a measured one from the Crystallography Open Database"}, "ground_state": {"method": "r²SCAN", "program": "our DFT code", "energy_above_hull_meV_per_atom": 7, "magnetic_order": "none"}, "notes_on_the_results": {"notes": ["Aligned by the mean electrostatic potential, HSE06's valence-band top lies 0.70 eV below r²SCAN's, and its conduction-band bottom 0.36 eV above r²SCAN's, whose gap is 3.97 eV with the supercell's settings. Unless it is said below, a deep level stays put while those edges move, so its depth changes by that edge's shift.", "At a charge of +1, it has 1 O at 0.99 Å. At a charge of 0, with one unpaired electron and 76% of the atoms' spin on one Mo, it has 1 O at 0.99 Å. At a charge of −1, it has 1 Mo at 1.71 Å.", "At a charge of 0 the defect can capture a hole from the valence-band top, which frees 4.15 eV. The atoms then move, by 3.6 amu^½ Å in mass-weighted distance, and give 1.19 eV to phonons, so the emission peaks at 2.95 eV. Of that relaxation, 0.34 eV is the correction for the cell's size, mostly for the ions' polarisation beyond it. The motion and its forces are only those within the cell. By the forces that set off that motion, the phonons' mean energy is 77 meV, and so the Huang–Rhys factor is 15. That makes the band 0.71 eV wide at half its height in the cold, and 0.75 eV at 300 K. The two states' parabolas cross 1.8 eV up, which is the classical barrier to capture without light. Any error in HSE06's gap passes into these energies. Stiff modes rule the phonons' mean energy, so the Huang–Rhys factor is a lower bound. The hole is taken from its band's edge, though by this method it first traps itself in this crystal, by 0.66 eV, which would lower the zero-phonon line by as much. In our tests in GaN, this method's emission peaks were 0.15 to 0.9 eV too low.", "H₂ is taken as no richer than at 1000 K and 1 bar, and all else is at 0 K. Steam and hydrogen's other gaseous compounds are counted only as solids at 0 K, so in a crystal that hydrogen reduces easily the true formation energy is higher. With the Fermi level less than 2.40 eV above the valence-band top its energy is below zero, so it would form until it had pushed the Fermi level back.", "By this method, the last electron at a charge of −1 is bound hardly more deeply, if at all, than one that traps itself in the perfect crystal, which gains 0.75 eV with its self-interaction avoided. So it may belong or pass to the host, and that charge may not be stable. Only its likeliest places were calculated, so a lower one may have been missed. Only the nearest neighbours are listed, so longer bonds may be left out. In such a compound of Mo, HSE06's gap may be too wide as well as too narrow, and the levels' depths err with it. The edges' error also passes into the formation energies of charged states, and of those with a shallow or localised carrier.", "The remaining notes are on the crystal's structure and ground state.", "The crystal lies 7 meV per atom above another structure of this formula, one built by analogy with a form of Sm₂Mo₃O₁₂, in space group C2/c."], "on_the_method": {"known_error": "This sort of defect wasn't checked systematically, but donors' levels deeper than 0.1 eV were 0.4 eV from measured ones on average, and anion vacancies' 0.6 eV; formation energies were 0.5 eV off for Schottky and Frenkel pairs, nearly all in halides, and a like calculation of neutral oxygen vacancies was 0.8 eV off."}}, "run_times": {"this_property": ["Our DFT code, r²SCAN single point (68 atoms, 3×3×3 k-mesh): 26 s on 16 vCPUs (AMD EPYC).", "Our DFT code, HSE06 single point with band energies (68 atoms, 4 k-points, bands at 2 k-points): 5.6 min on 32 vCPUs (AMD EPYC).", "Our DFT code, r²SCAN single point with band energies (68 atoms, 3×3×3 k-mesh, bands at 4 k-points): 28 s on 16 vCPUs (AMD EPYC).", "Our DFT code, r²SCAN DFPT Γ-point phonons, permittivity and Born charges with their ground state (68 atoms, 3×3×3 k-mesh, further k-points of its own for the field's response): 20 min on 16 vCPUs (AMD EPYC).", "pydefect, finite-size charge corrections, 13 runs: 2 to 3 s each on 4 vCPUs (Intel Xeon), summing to 29 s.", "Its runs, timed or not, include those on the perfect crystal, and any on an element, but not those behind its hull of competing phases."]}}